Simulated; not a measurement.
{"title": "Infrared bands before and after a step. H₂O(g) → OH* + H*, at neighbouring atoms of two dimers in one row (bare Ge and bare Ge) on Si(001)-2×1", "sort": "dissociative adsorption", "process": "epitaxy on Si from the vapour, or its doping, pretreatment or contamination", "equation": "H₂O(g) → OH* + H*", "surface": "Si(001)-2×1: rows of dimers, eight to a cell. It is clean. The site is neighbouring atoms of two dimers in one row (Ge and Ge), which are bare. In the equation, * marks a group on the surface.", "molecules": ["water"], "series": [{"series": "dissociative adsorption, as the reaction changes (crystal: Si; face: (001)-2×1; cover of the other sites: none; at neighbouring atoms of two dimers in one row (bare Ge and bare Ge))", "what_changes": "the reaction", "here": "H₂O(g) → OH* + H*"}, {"series": "dissociative adsorption, as the site's atoms change (reaction: H₂O(g) → OH* + H*; crystal: Si; face: (001)-2×1; cover of the other sites: none; site: neighbouring atoms of two dimers in one row)", "what_changes": "the site's atoms", "here": "at neighbouring atoms of two dimers in one row (bare Ge and bare Ge)"}, {"series": "dissociative adsorption, as the site changes (reaction: H₂O(g) → OH* + H*; crystal: Si; face: (001)-2×1; cover of the other sites: none; site's atoms: Ge and Ge)", "what_changes": "the site", "here": "at neighbouring atoms of two dimers in one row (bare Ge and bare Ge)"}], "method": {"structures": "The slab has 7 atomic layers, and was built at the bulk's r²SCAN+rVV10 lattice constants. Its lowest two layers are held, as is the underside's ending of H. The top's reconstruction and cover were chosen, and weren't tested against others. A learned potential (or in a few steps a rule) proposed the step's product, and r²SCAN+rVV10 in our DFT code relaxed it and the surface before the step. Lower forms may exist. The periodic cell is 15.37 by 15.37 Å at 90°, with about 10 Å of vacuum along z. For this record each method relaxed all but the 64 held atoms again, in that same cell, by our quasi-Newton optimiser on VASP's forces, to 0.015 eV/Å unless a doubt says otherwise.", "dft": "Plane-wave PAW DFT in VASP 6.6.1, with a cutoff of 520 eV, the single k-point (0.25, 0.25), Gaussian smearing of 0.02 eV, a dipole correction, and no spin unless a note says so. A value is r²SCAN+rVV10's unless it names another method.", "vibrations": "Each method's force constants are from central differences of its forces, at ±0.03 Å, or ±0.015 Å for an H on C, N, O, F or another H. Only the atoms whose positions are listed move: the added and the reacting groups, some other groups whose bond to H the step stretches, shortens or turns, and some of the atoms that hold them. The others are held in place, and atoms that a translation of the slab relates share their constants.", "bands": "A band gathers nearby modes with one assignment, and gives their summed intensity and their mean wavenumber, weighted by the intensities of r²SCAN+rVV10's modes. Another method's modes, and those with every moving H replaced by D, are matched by overlap, and left out where that is poor. Modes under 300 cm⁻¹ aren't given, nor the slab's own, nor most that are dark because like groups move out of phase. A band's coupling is the kinetic energy that the held neighbours would have as free masses, as a share of its own. It's stated from 4%, where the band is less sure, and the band is left out from 8%, or from 30% for a ligand's own motion. Some that are given still lie among the slab's own phonons, and would mix with them.", "assignments": "Our code makes the assignments, by each bond's share of the potential energy and the bends' kinetic energies. Shares are rough for bends, and for bonds in a ring or a bridge, so a name with a share under half is unsure too. “On” lists a group's bonded neighbours, and a dash says nothing of a bond's order. A force constant is the Cartesian one between the bond's two atoms, along the bond, and not a valence one.", "intensities": "An intensity is the usual double-harmonic one, per mole of cells, for only the named directions of the field. The normal one is from the slope of the whole cell's dipole, so it includes the slab's screening, and is that for a field in the vacuum. That slope is found from the forces in fields of ±0.1 V/Å. The in-plane one sums both directions, from PBEsol's Born charges by perturbation theory, with no dipole correction. These are rough on so few k-points, and what their sum misses zero by is taken off the slab's own heavy atoms. ", "anharmonicity": "“With anharmonicity” is an estimate for stretches of H, which takes each bond as a Morse oscillator whose exponent is from DFT's forces at ±0.06 Å, with one exponent for all of a carbon's H. It's rough for hydrogen-bonded groups."}, "known_errors": ["Against 31 measured bands of groups on semiconductors, r²SCAN+rVV10's wavenumbers (with anharmonicity for stretches of H, and otherwise harmonic) are a median 0.6% off, or 12 cm⁻¹, with 12 too high. 30 are within 6%, and the worst is 7% off. Of 23 differences of 20 cm⁻¹ or more between like bands, 23 have the right sign, and their median error is 30%. That passed our marks, which were a median of 2.5%, nine in ten within 6%, four signs in five, and differences to 50%.", "Intensities weren't checked on surfaces. In 21 measured bands of 8 small gases, r²SCAN+rVV10's are a median 18% off, and lie between 0.7 and 1.6 times the measured ones, which are themselves unsure by 10 to 20%.", "On 10 structures, letting one more shell of atoms move moved the bands above 1200 cm⁻¹ by a median of under 0.1% (at most 0.9%), and moved or split the lower ones by a median 0.7% (at most 7.4%). The former's intensities of over 10 km/mol changed by a median of under 1% (at most 87%).", "On 10 structures, a cutoff of 800 eV with finer grids (or on a metal a finer k-mesh and semicore shells) moved the bands above 1200 cm⁻¹ by a median 0.4% (at most 0.9%), and moved or split the lower ones by a median 0.2% (at most 2.1%). The former's intensities of over 10 km/mol changed by a median 3% (at most 25%).", "Wavenumbers are unscaled, and are for this one structure at rest, with its periodic images moving in phase. Overtones, Fermi resonances, line widths, temperature, other conformers and sites, and coupling to groups that are held are all left out."], "after_the_step": {"moving_atoms": "Ge₂H₂O", "modes_given": "6 of 15", "bands": [{"assignment": "O–H stretch of OH on Ge", "at": "O145", "modes": 1, "harmonic_per_cm": {"r²SCAN+rVV10": 3776, "rev-vdW-DF2": 3639, "PBEsol": 3674}, "with_anharmonicity_per_cm": 3588, "harmonic_with_D_per_cm": 2750, "normal_intensity_km_per_mol": {"r²SCAN+rVV10": 3.1, "rev-vdW-DF2": 2.5, "PBEsol": 3.3}, "in_plane_intensity_km_per_mol": {"PBEsol": 180}, "bond_Å": {"r²SCAN+rVV10": 0.964, "rev-vdW-DF2": 0.975, "PBEsol": 0.974}, "force_constant_eV_per_Å2": 49.5}, {"assignment": "Ge–H stretch of GeH on three Si", "at": "Ge15", "modes": 1, "harmonic_per_cm": {"r²SCAN+rVV10": 2100, "rev-vdW-DF2": 2009, "PBEsol": 2035}, "with_anharmonicity_per_cm": 2021, "harmonic_with_D_per_cm": 1495, "normal_intensity_km_per_mol": {"r²SCAN+rVV10": 17, "rev-vdW-DF2": 17, "PBEsol": 14}, "in_plane_intensity_km_per_mol": {"PBEsol": 11}, "bond_Å": {"r²SCAN+rVV10": 1.533, "rev-vdW-DF2": 1.547, "PBEsol": 1.541}, "force_constant_eV_per_Å2": 15.6}, {"assignment": "bend of OH on Ge", "at": "O145", "modes": 1, "harmonic_per_cm": {"r²SCAN+rVV10": 912, "rev-vdW-DF2": 887, "PBEsol": 883}, "harmonic_with_D_per_cm": 682, "normal_intensity_km_per_mol": {"r²SCAN+rVV10": 33, "rev-vdW-DF2": 30, "PBEsol": 32}, "in_plane_intensity_km_per_mol": {"PBEsol": 13}}, {"assignment": "Ge–O stretch of OH on Ge", "at": "O145", "modes": 1, "harmonic_per_cm": {"r²SCAN+rVV10": 646, "rev-vdW-DF2": 602, "PBEsol": 622}, "harmonic_with_D_per_cm": 629, "normal_intensity_km_per_mol": {"r²SCAN+rVV10": 26, "rev-vdW-DF2": 24, "PBEsol": 26}, "in_plane_intensity_km_per_mol": {"PBEsol": 25}, "bond_Å": {"r²SCAN+rVV10": 1.807, "rev-vdW-DF2": 1.826, "PBEsol": 1.809}, "force_constant_eV_per_Å2": 18.4}, {"assignment": "bend of GeH on three Si", "at": "Ge15", "modes": 2, "harmonic_per_cm": {"r²SCAN+rVV10": 561, "rev-vdW-DF2": 531, "PBEsol": 533}, "range_per_cm": [547, 563], "harmonic_with_D_per_cm": 399, "normal_intensity_km_per_mol": {"r²SCAN+rVV10": 0.0, "rev-vdW-DF2": 0.0, "PBEsol": 0.0}, "in_plane_intensity_km_per_mol": {"PBEsol": 790}}], "agreement": "rev-vdW-DF2's wavenumbers lie a mean 4.6% below r²SCAN+rVV10's, and it agrees on the order of 1 of 1 pair of bands 20 to 200 cm⁻¹ apart. PBEsol's wavenumbers lie a mean 3.5% below r²SCAN+rVV10's, and it agrees on the order of 1 of 1 pair of bands 20 to 200 cm⁻¹ apart.", "positions_Å": "Ge11 8.48 7.65 13.79; Ge15 8.37 11.53 13.73; O145 7.82 7.70 15.47; H146 8.02 11.59 15.22; H147 6.88 7.51 15.49"}, "difference_spectrum": {"about": "r²SCAN+rVV10's harmonic spectrum of the moving groups alone, after the step less before, for a field along the normal, with Gaussian lines 20 cm⁻¹ wide at half height. These are its largest peaks above 980 cm⁻¹ that come from the bands given, each as the km/mol of one line of the same height. A band that only shifts makes a loss beside a gain, though one of the two can be too low or too weak to be listed. Gases aren't included. Nor are any groups that were held, whose intensities can change by as much or more, as an adsorbate screens or turns them.", "peaks": [{"per_cm": 3776, "gain": 3.1, "mostly": "O–H stretch of OH on Ge"}, {"per_cm": 2100, "gain": 17, "mostly": "Ge–H stretch of GeH on three Si"}]}, "notes": ["No bands were calculated before the step, where the reacting site has only bare atoms."], "run_times": ["r²SCAN+rVV10 relaxation in VASP, after a rough warm-up in PBEsol (147 atoms): 1,783 s on 32 vCPUs (AMD EPYC).", "r²SCAN+rVV10 force constants and dipole derivatives by finite differences in VASP, after a rough warm-up in PBEsol, 2 runs (147 atoms): 3,172 to 8,660 s each on 32 vCPUs (AMD EPYC, Intel Xeon).", "r²SCAN+rVV10 forces in two fields along the normal in VASP, after a rough warm-up in PBEsol (147 atoms): 1,062 s on 32 vCPUs (Intel Xeon).", "rev-vdW-DF2 relaxation in VASP, after a rough warm-up in PBEsol (147 atoms): 1,544 s on 16 vCPUs (AMD EPYC).", "rev-vdW-DF2 force constants and dipole derivatives by finite differences in VASP, after a rough warm-up in PBEsol (147 atoms): 10,366 s on 16 vCPUs (Intel Xeon).", "rev-vdW-DF2 forces in two fields along the normal in VASP, after a rough warm-up in PBEsol (147 atoms): 1,264 s on 16 vCPUs (AMD EPYC).", "PBEsol relaxation in VASP, after a rough warm-up in PBEsol (147 atoms): 995 s on 16 vCPUs (AMD EPYC).", "PBEsol force constants and dipole derivatives by finite differences in VASP, after a rough warm-up in PBEsol (147 atoms): 4,747 s on 16 vCPUs (Intel Xeon).", "PBEsol Born charges by perturbation theory in VASP, after a rough warm-up in PBEsol (147 atoms): 2,707 s on 16 vCPUs (Intel Xeon).", "PBEsol forces in two fields along the normal in VASP, after a rough warm-up in PBEsol (147 atoms): 1,091 s on 16 vCPUs (AMD EPYC)."]}